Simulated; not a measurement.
{"formula": "TiH", "space_group": "P4_2/mmc", "property": "plasma frequency and Fermi velocity", "method": {"name": "r²SCAN", "program": "The DFT code and BoltzTraP2 26.3.1", "known_error": "In our tests on 28 metals, its plasma frequencies missed the measured ones by 13% in the median and were mostly too high, most of all in the magnets Fe and FeSn, at 1.7 and 2.6 times the measured."}, "notes": ["BoltzTraP2 interpolated the bands from 432 irreducible k-points. The sums over the Fermi surface are at 300 K, without spin–orbit coupling. The plasma frequency is Drude's, unscreened. All electrons are taken to have one mean free path λ, which isn't calculated. Correlations that make electrons heavier are left out."], "structure": {"cell": {"a": 2.947, "c": 4.559}, "sites": [["Ti", "2c", 0, 0.5, 0], ["H", "2e", 0, 0, 0.25]], "relaxed_in": "r²SCAN", "starting_structure": "a calculated one from the Materials Project"}, "values": {"plasma_frequency_eV": 3.27, "rms_fermi_velocity_1e5_m_per_s": 3.05, "resistivity_times_mean_free_path_1e-16_ohm_m2": 15.2, "lowest_plasma_frequency_eV": 2.53, "highest_plasma_frequency_eV": 4.39, "resistivity_times_mean_free_path_along_best_axis_1e-16_ohm_m2": 8.74, "resistivity_times_mean_free_path_along_worst_axis_1e-16_ohm_m2": 24.2}, "ground_state": {"method": "r²SCAN", "program": "dft", "energy_above_hull_meV_per_atom": 0, "magnetic_order": "none"}, "notes_on_the_results": {"notes": ["The plasma frequency is 2.53 eV in the ab plane and 4.39 along c, with a root mean square of 3.27. On their own k-mesh, these sums have 0.44 states per eV and atom at the Fermi level.", "The resistivity times λ is 24.2 × 10⁻¹⁶ Ω m² in the ab plane and 8.74 along c, with a harmonic mean of 15.2."]}, "run_times": {"this_property": ["r²SCAN single point with band energies, 3 runs (4 atoms, 1,210 k-points): from 6 s (bands at 168 k-points) to 6 s (bands at 320 k-points) on 4 vCPUs (AMD EPYC), summing to 18 s.", "BoltzTraP2, band interpolation and Boltzmann transport, 2 runs (4 atoms): 5 s (3 bands, 168 irreducible k-points) and 5 s (4 bands, 432 irreducible k-points) on 4 vCPUs (AMD EPYC).", "Together these used 1.9 vCPU-minutes."]}}